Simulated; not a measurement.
{"formula": "Sr5Mo2N7", "space_group": "P-1", "property": "point defect", "of": {"defect": "Mo vacancy", "site": ["Mo", "2i", 0.3802, 0.785, 0.4134]}, "method": {"name": "r²SCAN supercell at one k-point, searched from several starting structures in PBEsol, corrected for its size, and set against HSE06's band edges", "program": "VASP 6.6.1, with our DFT code for the band edges and the permittivity, and pydefect 0.10.1 for the correction"}, "notes": ["N₂ is taken as no richer than at 1000 K and 1 bar, and all else is at 0 K.", "The remaining notes are on the crystal's structure and ground state.", "The gap in r²SCAN is typically 20 to 30% too narrow, by our tests."], "structure": {"cell": {"a": 6.453, "b": 9.26, "c": 9.316, "alpha": 64.71, "beta": 83.38, "gamma": 89.38}, "sites": [["Sr", "2i", 0.0959, 0.2087, 0.4241], ["Sr", "2i", 0.2057, 0.4158, 0.6483], ["Sr", "2i", 0.237, 0.0115, 0.0595], ["Sr", "2i", 0.3473, 0.5904, 0.1746], ["Sr", "2i", 0.3972, 0.845, 0.7383], ["Mo", "2i", 0.0783, 0.3563, 0.0252], ["Mo", "2i", 0.3802, 0.785, 0.4134], ["N", "2i", 0.0318, 0.5518, 0.8234], ["N", "2i", 0.0892, 0.8082, 0.9645], ["N", "2i", 0.15, 0.6729, 0.3989], ["N", "2i", 0.2694, 0.9491, 0.4584], ["N", "2i", 0.3476, 0.2991, 0.0514], ["N", "2i", 0.451, 0.1359, 0.783], ["N", "2i", 0.4672, 0.3465, 0.4223]], "relaxed_in": "r²SCAN", "starting_structure": "a measured one from the Crystallography Open Database"}, "values": {"host_band_gap_eV": 2.09, "stable_charges": null, "transition_levels": [{"charges": "0/-1", "above_valence_band_eV": 1.41, "below_conduction_band_eV": 0.68}, {"charges": "-1/-2", "above_valence_band_eV": null, "below_conduction_band_eV": null}, {"charges": "-2/-3", "above_valence_band_eV": null, "below_conduction_band_eV": null}], "formation_energy_with_fermi_level_at_valence_band_top_eV": {"0": 6.8, "-1": 8.21, "-2": null, "-3": 11.05, "-4": 13.42}, "formation_energy_with_fermi_level_in_mid_gap_eV": null, "growth_for_these_energies": {"favours_the_defect": "most", "chemical_potentials_from_elements_at_0_K_eV": {"Mo": -0.65}, "in_equilibrium_with": ["N₂ gas at 1000 K and 1 bar", "solid Sr₃MoN₄ from the Materials Project"]}, "opposite_growth": {"chemical_potentials_from_elements_at_0_K_eV": {"Mo": 0.0}, "in_equilibrium_with": ["elemental Mo"], "adds_to_formation_energy_eV": 0.65}, "unpaired_electrons": {"0": 0, "-1": 1, "-2": 0, "-3": 1}}, "ground_state": {"method": "r²SCAN", "program": "our DFT code", "energy_above_hull_meV_per_atom": 0, "magnetic_order": "none"}, "notes_on_the_results": {"notes": ["Charges from +4 to −4 were calculated, in a supercell of 56 atoms whose images lie 9.9 Å apart. There, at one mean-value k-point, away from Γ, VASP relaxed 39 defect structures with PBEsol, and then, with r²SCAN, the best at each charge that the defect held. A relaxation stops, often at its first step in the second functional, once it is predicted to gain under 4 meV more in the first or 8 meV in the second, and that gain is counted. One that runs out of steps may have up to 50 meV left. The size correction (after Kumagai and Oba) uses a static permittivity of 12.0 to 18.0 by axis. Of two sites it is on the one that is lowest at a charge of 0, by 1.69 eV in PBEsol. Its other charges were started only there, and on another site its levels may differ.", "Aligned by the mean electrostatic potential, HSE06's valence-band top lies 0.43 eV below r²SCAN's, and its conduction-band bottom 0.24 eV above r²SCAN's, whose gap is 1.42 eV with the supercell's settings. Unless it is said below, a deep level stays put while those edges move, so its depth changes by that edge's shift.", "At a charge of 0, one N atom nearby moves 1.9 Å, into the empty site, and then has 2 N at 1.34 Å. At a charge of −1, with one unpaired electron and 53% of the atoms' spin on three Sr and one N, one N atom nearby moves 2.1 Å, into the empty site, and then has 2 N at 1.33 to 1.36 Å. At a charge of +2, with four unpaired electrons and 84% of the atoms' spin on four N, one N atom nearby moves 2.2 Å, and then has 1 N at 1.25 Å, and 4 atoms have between them formed 2 N–N bonds of 1.25 to 1.29 Å. At a charge of −3, with one unpaired electron and 85% of the atoms' spin on two N, one Sr atom nearby moves 1.3 Å towards the site, and then has 4 N at 2.40 to 2.73 Å, while one other Sr atom moves 1.1 Å towards the site, and two N have formed a bond of 1.36 Å. At a charge of +3, with three unpaired electrons and 87% of the atoms' spin on four N, one N atom nearby moves 2.2 Å, and then has 1 N at 1.22 Å, while one other N atom moves 1.2 Å, and 4 atoms have between them formed 2 N–N bonds of 1.22 to 1.25 Å.", "At a charge of +4 it or the atoms near it can rearrange, but the best such structure that was found misses being stable by 0.59 eV where it comes nearest: one N atom nearby moves 2.2 Å, into the empty site, and then has 1 N at 1.18 Å, while one other N atom moves 1.5 Å, and 4 atoms have between them formed 2 N–N bonds of 1.19 Å.", "The following capture's numbers are only for information, and aren't settled, since the energy of one of its two charges isn't. At a charge of +2 the defect can capture an electron from the conduction-band bottom, which frees 1.29 eV. The atoms then move, by 3.1 amu^½ Å in mass-weighted distance, and give 0.44 eV to phonons, so the emission peaks at 0.85 eV. Of that relaxation, 0.23 eV is the correction for the cell's size, mostly for the ions' polarisation beyond it. The motion and its forces are only those within the cell. By the forces that set off that motion, the phonons' mean energy is 37 meV, and so the Huang–Rhys factor is 12. That makes the band 0.30 eV wide at half its height in the cold, and 0.38 eV at 300 K. The two states' parabolas cross 0.41 eV up, which is the classical barrier to capture without light. Any error in HSE06's gap passes into these energies. This capture is at the level (+2/+1), 0.79 eV above the valence-band top and 1.29 eV below the conduction-band bottom. That isn't among the levels above, since the state at a charge of +1 misses being stable by 0.04 eV where it comes nearest. In that state, with three unpaired electrons and 65% of the atoms' spin on two N, one N atom nearby moves 2.3 Å, and then has 1 N at 1.26 Å, and 4 atoms have between them formed 2 N–N bonds of 1.27 Å.", "The spin isn't settled, since with one unpaired electron the charge of +3 lies only about 0.01 eV higher than with three; and with two unpaired electrons the charge of +2 lies only about 0.06 eV higher than with four.", "At a charge of +2, but for the move of the valence-band top to HSE06's, holes are bound hardly more deeply than in the perfect crystal, if at all, and may lie on the host. So that charge isn't counted. The closed shell at a charge of −2 came out unstable beside a stable open one, from whose structure it wasn't started. So a lower form or spin of it may have been missed, and its energy and levels aren't settled. That charge may be the lowest in mid-gap, so the energy there isn't settled. Two or more of the vacancy's holes can bond the anions around it in many ways, and the search began from few of those. In our tests on cations' vacancies a wider one lowered some states by over 1 eV, and changed the stable charges of 25 of 38, mostly by adding a positive one low in the gap. So at the charges that hold that many holes the energy may be too high, and a stable charge or a level may be missing or wrong. A separate search, for the crystal's doping limits, found this defect lower, with a formation energy at the valence-band top of 3.14 eV at a charge of +2, 3.90 eV at +1, 8.81 eV at −3 and 10.48 eV at −4, though perhaps on another site. So a stable charge or a level may be missing or wrong here. Whether a charge more positive than 0 is stable isn't known, since that turns on an energy that this method can't give.", "These numbers aren't settled, and are only for information. The charges that came out stable are +3, +2, 0, −1 and −3. With the Fermi level at the valence-band top, the formation energy came out at 5.71 eV at a charge of +4, 5.12 eV at +3, 5.31 eV at +2, 6.10 eV at +1 and 9.75 eV at −2. Counted from the valence-band top, the runs put the level (+3/+2) at 0.19 eV, the level (+2/0) at 0.75 eV and the level (−1/−3) at 1.42 eV. In mid-gap the formation energy came out at 6.80 eV.", "The size correction reaches 3.2 eV, so the energy at a charge of −3 and −4 is less sure. Its structure at a charge of −2 isn't described here, and may differ by bonds that are broken or made. Each charge's spin was chosen at a k-point that splits degenerate levels, and in PBEsol unless another came close there, so a higher one may be the true one. Only the nearest neighbours are listed, so longer bonds may be left out."], "on_the_method": {"known_error": "This sort of defect wasn't checked systematically, but donors' levels deeper than 0.1 eV were 0.4 eV from measured ones on average, and anion vacancies' 0.6 eV; formation energies were 0.5 eV off for Schottky and Frenkel pairs, nearly all in halides, and a like calculation of neutral oxygen vacancies was 0.8 eV off."}}, "run_times": {"this_property": ["Our DFT code, r²SCAN single point (28 atoms, 24 k-points): 8 s on 16 vCPUs (AMD EPYC).", "Our DFT code, HSE06 single point with band energies (28 atoms, 36 k-points, bands at 2 k-points): 4.9 min on 32 vCPUs (AMD EPYC).", "Our DFT code, r²SCAN single point with band energies (28 atoms, 48 k-points, bands at 4 k-points): 15 s on 16 vCPUs (AMD EPYC).", "Our DFT code, r²SCAN DFPT Γ-point phonons, permittivity and Born charges with their ground state (28 atoms, 48 k-points, further k-points of its own for the field's response): 3.7 min on 16 vCPUs (AMD EPYC).", "pydefect, finite-size charge corrections, 45 runs: 2 s each on 4 vCPUs (AMD EPYC), summing to 90 s.", "Its runs, timed or not, include those on the perfect crystal, and any on an element, but not those behind its hull of competing phases."]}}